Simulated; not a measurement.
{"what": "the Ga 2p and N 1s XPS lines at a defect", "defect": "a vacancy of N", "place": "3.9 Å into the GaN from interface 1, the Ga face, (0001), of GaN under SiO₂", "stack": "SiO₂ on the polar faces of GaN", "series": ["XPS lines: the N vacancy in a stack of SiO₂ on the polar faces of GaN, by its depth at interface 1, the Ga face, (0001), of GaN under SiO₂"], "model": "The clean cell has 266 atoms and is 11.5 × 11.5 Å in the plane. It repeats 12 Å of GaN and 13 Å of amorphous SiO₂, with no vacuum. In the plane the GaN has r²SCAN's lattice constant (a = 3.184 Å). The film is one small, fully bonded network of about 2.3 g/cm³, which stands in for the glass. Interface 1 has 12 Ga–O bonds to the film. Interface 2 has seven N–Si and four N–Ga bonds to the film, with four Ga atoms in the film beside it. Both faces' bonding was chosen by counting electrons, to fill every bond and to offset the crystal's polarisation. The cell has one threefold Ga atom and three threefold O atoms. The cell is one of 48 networks that were annealed by switching bonds under a model of springs, with six H atoms on chosen sorts of site. The learned potential PET-MAD relaxed the lowest, and r²SCAN chose among eight for a low energy, a clean gap, a small field in the channel and a usual density. The cell was aged until 47 anneals and pushes with PET-MAD proposed nothing that r²SCAN put 0.01 eV lower. r²SCAN then relaxed its atoms and its period. A real interface has many local structures, and this is only one.", "method": "XPS binding energies by ΔSCF in VASP 6.6.1, with plane waves to 420 eV and PAW potentials, in the screened hybrid HSE06, the meta-GGA r²SCAN and the GGA PBEsol, each self-consistent. A binding energy is the total energy with one core electron taken from one atom, less the ground state's, with the atoms held. The valence electrons relax about the hole. The hole is spherical and has no spin, and the other core electrons are frozen, so there are no multiplets, spin–orbit splittings, satellites or widths. The structures were relaxed beforehand in our DFT code's HSE06. The runs have the one k-point (¼, ¼, ¼). The electron leaves the cell, and the hole's periodic images are removed by this study's own solution of Komsa and Pasquarello's model, with the layers' calculated optical permittivities. That leaves a lone hole at its nearest interface, with the thick layer on each side going on for ever, and with any layer of under 8.5 Å between them as it is. No layer has free carriers. The defect has the lowest form that a search found near its site, from starts that were built by rule or proposed by learned potentials. It's named as it was built, and its bonds show what it became. Only a few of the added and near atoms have a hole. Most near ones were picked for a bond to an added atom or for the largest change of their potential in our DFT code, so they aren't typical. Each charge has the spin that a search for lower electronic states found in our DFT code, and keeps it with the hole. Of the charges that stayed at the defect, those given are up to three that HSE06 has lowest as the Fermi level crosses the gap of GaN, with the one at its top, and the neutral one of a bare O vacancy. None under −4 was tried, and those over +4 only for some impurities and added protons. The defect's own images are removed by that model too, with static permittivities, and its cell is lined up with the clean stack at the far atoms. The PAW files are Ga_d, H, N, O and Si_GW. VASP's warning from BRMIX comes once, as a charged cell's run starts from neutral atoms' densities, and is harmless there. Where mixing didn't settle, a run went on by direct minimisation, and any error from FEXCP is that first try's.", "known_errors": "Against measurements, this study's HSE06 values (r²SCAN's at metals) were off on average by 0.32 eV (28.4%) in 55 shifts of atoms at interfaces or defects (with the right sign in 50 of the 51 of 0.3 eV or more), 0.33 eV (12.1%) in 16 shifts between layers (with the right sign in 16 of the 16 of 0.3 eV or more) and 0.42 eV (42% of a typical shift of 1 eV) in 38 lines counted from another element's or from a metal's Fermi level. Our marks are 25% with nine right signs in ten for each of the first two groups, and 0.5 eV for the third. By those, the first misses. Without GeO₂'s values, whose miss led us to change Ge's PAW file, the first group was 0.29 eV (26.6%) off, and the first misses. 49 more measured values have no calculated one. A measured peak's assignment to a bonding is itself often inferred, and some were measured on another shell, as Ga's and Ge's 3d. Of the shifts in the first two groups, Ga's 6 were 0.39 eV (55%) off, too small. As a test of the frozen core, HSE06's shifts between gas molecules were set against all-electron ΔSCF in PySCF: Ga 2p was, on average over 2 shifts, 0.08 eV (5%) too large; N 1s was, on average over 5 shifts, 0.07 eV (2%) off. In r²SCAN, a cell of twice the area moved six shifts in three clean stacks by up to 0.04 eV (4% of a shift of 1 eV), and a 4 × 4 mesh of k-points by up to 0.01. A shift between two layers includes this model's interface dipole. Its error can only be judged from the band offsets, which have the functional's own error too. In our DFT code's HSE06 its barrier for holes from GaN into amorphous SiO₂, at its (0001) face, is 1.16 eV (53%) under the median of 4 laboratories' measurements, which span 1.4 eV. In our DFT code's HSE06 its barrier for holes from GaN into amorphous SiO₂, at its (000-1) face, is 1.60 eV (60%) under the median of 2 laboratories' measurements, which span 1.1 eV. Over this study's defects the size checks average 0.02, 0.03 and 0.07 eV at charges 0, ±1 and ±2 (about 9, 3 and 6% of the initial-state changes), though far-reaching forms have none. At ±3 and ±4, where few have one, the correction for the defect's images averages 0.4 eV (25%). No higher charge has one, so those are the least sure. ", "notes": ["A hole and its periodic images can pull an empty level under the filled ones, and the lowest state then has electrons in that level, which sudden photoemission need not put there. Where that happened or was likely, or the run didn't settle, the value is instead that of the state which direct minimisation reaches from the ground state's orbitals, with no empty bands, of which VASP warns. That is so in r²SCAN for Ga115 in charge +3.", "No value is given where the hole pulls an empty level under the filled ones, and draws electrons into it, which sudden photoemission need not do. That is so in PBEsol for Ga115 in charge +3."], "conventions": "A shift is positive where the binding energy is higher, and counts from a layer's mean line in the clean stack: Ga 2p and N 1s from that of the GaN. A mean line is that of the layer's regular inner atoms, with their mean initial state and the mean screening of up to three of them. A shift's initial-state part is that of the core's Kohn–Sham level in the ground state, and its final-state part is the rest, which comes from how the hole is screened. Each binding energy is calculated as a difference from the same line in a gas, and put on an absolute scale by the measured N 1s at 405.56 eV in NH₃ (as given in Huang, J. Chem. Theory Comput., 20, 7990, 2024). A shift uses no measured value. The valence edge of GaN is its bulk's, at the layer's middle in the clean stack, in each functional's own bands, and a crystal's includes spin–orbit coupling. Its distance from this cell's last filled level is our DFT code's, with r²SCAN's for PBEsol. A measurement from the Fermi level is higher by that level's height over the edge. An IAO charge is an atom's charge in our DFT code's intrinsic atomic orbitals, in HSE06, without the hole. Atoms keep their numbers in the clean stack. A depth counts from the plane that divides two layers, which an interface's own atoms can lie on either side of. Interface 1 is the Ga face, (0001), of GaN under SiO₂. Interface 2 is the N face, (000-1), of GaN under SiO₂. Added atoms follow the last. A change is an atom's binding energy with the defect, less its own in the clean stack. Places in Å count from the defect's centre, with z across the layers. In the model of the images the defect is three Gaussian charges of either sign, at that centre and 4 Å above and below it, which add up to its own and are fitted to the far atoms' levels. A size check is what a cell of twice the area, relaxed again, would add to a line's initial-state part, going by the potential at that atom in our DFT code's HSE06. The values don't include it.", "mean_lines_of_the_clean_stack": [{"line": "Ga 2p", "layer": "GaN", "inner_atoms": 45, "of_which_a_hole_counts_in_the_mean": 1, "shift_eV": "the zero", "Ga 2p binding energy from the valence edge of GaN, less that of gaseous GaCl₃ from the vacuum, eV": {"HSE06": -11.11, "r²SCAN": -10.52, "PBEsol": -10.16}, "standard_deviation_of_their_initial_state_shifts_in_PBEsol_eV": 0.11, "slope_of_the_layer's_initial_state_shifts_along_z_in_PBEsol_eV_per_nm": -0.02, "part of the line that is screening by the other layers, in the continuum model, eV": 0.05}, {"line": "N 1s", "layer": "GaN", "inner_atoms": 45, "of_which_a_hole_counts_in_the_mean": 1, "shift_eV": "the zero", "N 1s binding energy from the valence edge of GaN, eV": {"HSE06": 395.29, "r²SCAN": 395.77, "PBEsol": 396.26}, "standard_deviation_of_their_initial_state_shifts_in_PBEsol_eV": 0.08, "slope_of_the_layer's_initial_state_shifts_along_z_in_PBEsol_eV_per_nm": -0.02, "part of the line that is screening by the other layers, in the continuum model, eV": 0.05}], "the_same_atoms_in_the_clean_stack": [{"atom": "Ga115", "place": "3.3 Å into the GaN from interface 1", "bonds_angstrom": {"N130": 1.937, "N100": 1.94, "N101": 1.945, "N103": 1.949}, "iao_charge": 0.85, "Ga 2p shift, eV": {"HSE06": -0.09, "r²SCAN": -0.09, "PBEsol": -0.09}, "parts_of_PBEsol's_shift_eV": {"initial_state": -0.11, "final_state": 0.02}}, {"atom": "N130", "place": "1.4 Å into the GaN from interface 1", "bonds_angstrom": {"Ga148": 1.935, "Ga145": 1.936, "Ga115": 1.937, "Ga146": 1.956}, "iao_charge": -0.88, "N 1s shift, eV": {"HSE06": -0.11, "r²SCAN": -0.12, "PBEsol": -0.12}, "parts_of_PBEsol's_shift_eV": {"initial_state": -0.23, "final_state": 0.11}}], "with_the_defect": [{"charge": "+3", "net_spin_moment_mu_B": 0, "Fermi levels at which our DFT code's HSE06 has it lowest of the charges that stayed at the defect, in eV over the valence edge of GaN where that layer comes nearest, in a gap of 3.21 eV": [0.0, 0.38], "place": "3.9 Å into the GaN from interface 1", "atoms_with_a_hole": [{"atom": "Ga115", "which": "2.4 Å from the defect's centre", "place": "3.2 Å into the GaN from interface 1", "bonds_angstrom": {"N100": 1.857, "N130": 1.862, "N103": 1.864}, "bond_angles_degrees": [118, 119, 119], "iao_charge": 0.88, "Ga 2p shift, eV": {"HSE06": 2.08, "r²SCAN": 1.94}, "change_eV": {"HSE06": 2.18, "r²SCAN": 2.03}, "size_check_eV": -0.02}, {"atom": "N130", "which": "3.1 Å from the defect's centre", "place": "1.4 Å into the GaN from interface 1", "bonds_angstrom": {"Ga115": 1.862, "Ga146": 1.966, "Ga145": 1.987, "Ga148": 1.989}, "iao_charge": -0.85, "N 1s shift, eV": {"HSE06": 1.55, "r²SCAN": 1.45, "PBEsol": 1.34}, "parts_of_PBEsol's_shift_eV": {"initial_state": 1.45, "final_state": -0.11}, "change_eV": {"HSE06": 1.66, "r²SCAN": 1.57, "PBEsol": 1.46}, "parts_of_PBEsol's_change_eV": {"initial_state": 1.68, "final_state": -0.22}, "size_check_eV": -0.05}], "near_atoms_angstrom": {"Ga115": [1.63, -1.57, 0.67], "Ga118": [0.58, 2.17, 0.79], "Ga113": [-2.2, -0.65, 0.9], "Ga86": [0.05, 0.0, -2.51], "N130": [1.32, -1.29, 2.49], "N98": [-3.03, 0.77, -0.01], "N95": [-2.18, -2.27, -0.04], "N102": [-0.85, 3.05, -0.02], "N68": [-1.74, -0.51, -2.63], "N104": [2.24, 2.29, -0.07], "N100": [0.88, -3.08, -0.11], "Ga146": [-0.03, -0.05, 3.2], "N133": [0.48, 1.78, 2.63], "N103": [3.13, -0.79, -0.1], "N70": [1.38, -1.29, -2.66], "N73": [0.49, 1.8, -2.67], "N128": [-1.85, -0.57, 2.76]}, "PBEsol's initial-state changes of the near atoms' lines, with no hole, eV": {"Ga115 2p": 2.16, "Ga118 2p": 2.15, "Ga113 2p": 2.08, "Ga86 2p": 1.89, "N130 1s": 1.68, "N98 1s": 1.48, "N95 1s": 1.46, "N102 1s": 1.47, "N68 1s": 1.32, "N104 1s": 1.47, "N100 1s": 1.47, "Ga146 2p": 1.5, "N133 1s": 1.59, "N103 1s": 1.47, "N70 1s": 1.32, "N73 1s": 1.3, "N128 1s": 1.54}}, {"charge": "+1", "net_spin_moment_mu_B": 0, "Fermi levels at which our DFT code's HSE06 has it lowest of the charges that stayed at the defect, in eV over the valence edge of GaN where that layer comes nearest, in a gap of 3.21 eV": [0.39, 2.86], "place": "3.9 Å into the GaN from interface 1", "atoms_with_a_hole": [{"atom": "Ga115", "which": "1.9 Å from the defect's centre", "place": "3.4 Å into the GaN from interface 1", "bonds_angstrom": {"N130": 1.928, "N100": 1.934, "N103": 1.94}, "bond_angles_degrees": [108, 109, 110], "iao_charge": 0.66, "Ga 2p shift, eV": {"HSE06": 0.52, "r²SCAN": 0.46, "PBEsol": 0.45}, "parts_of_PBEsol's_shift_eV": {"initial_state": 0.84, "final_state": -0.39}, "change_eV": {"HSE06": 0.61, "r²SCAN": 0.55, "PBEsol": 0.53}, "parts_of_PBEsol's_change_eV": {"initial_state": 0.95, "final_state": -0.42}, "size_check_eV": 0.0}, {"atom": "N130", "which": "3.1 Å from the defect's centre", "place": "1.4 Å into the GaN from interface 1", "bonds_angstrom": {"Ga115": 1.928, "Ga148": 1.951, "Ga146": 1.952, "Ga145": 1.952}, "iao_charge": -0.86, "N 1s shift, eV": {"HSE06": 0.32, "r²SCAN": 0.3, "PBEsol": 0.29}, "parts_of_PBEsol's_shift_eV": {"initial_state": 0.32, "final_state": -0.03}, "change_eV": {"HSE06": 0.44, "r²SCAN": 0.41, "PBEsol": 0.4}, "parts_of_PBEsol's_change_eV": {"initial_state": 0.55, "final_state": -0.15}, "size_check_eV": -0.01}], "near_atoms_angstrom": {"Ga115": [1.32, -1.26, 0.54], "Ga118": [0.49, 1.76, 0.63], "Ga86": [0.05, 0.0, -2.04], "Ga113": [-1.89, -0.57, 0.76], "N130": [1.3, -1.29, 2.47], "N98": [-3.03, 0.76, -0.01], "N102": [-0.83, 3.01, -0.03], "N100": [0.87, -3.03, -0.1], "N68": [-1.71, -0.5, -2.6], "N95": [-2.19, -2.28, -0.05], "N133": [0.46, 1.75, 2.59], "N104": [2.22, 2.28, -0.07], "N103": [3.09, -0.78, -0.09], "Ga146": [-0.02, -0.06, 3.22], "N73": [0.48, 1.77, -2.65], "N70": [1.35, -1.27, -2.64], "N128": [-1.83, -0.56, 2.71]}, "PBEsol's initial-state changes of the near atoms' lines, with no hole, eV": {"Ga115 2p": 0.95, "Ga118 2p": 0.95, "Ga86 2p": 0.97, "Ga113 2p": 1.05, "N130 1s": 0.55, "N98 1s": 0.61, "N102 1s": 0.53, "N100 1s": 0.51, "N68 1s": 0.58, "N95 1s": 0.58, "N133 1s": 0.54, "N104 1s": 0.48, "N103 1s": 0.49, "Ga146 2p": 0.44, "N73 1s": 0.53, "N70 1s": 0.52, "N128 1s": 0.6}}, {"charge": "−1", "net_spin_moment_mu_B": 0, "Fermi levels at which our DFT code's HSE06 has it lowest of the charges that stayed at the defect, in eV over the valence edge of GaN where that layer comes nearest, in a gap of 3.21 eV": [3.03, 3.21], "place": "3.9 Å into the GaN from interface 1", "new_bonds_angstrom": {"Ga86–Ga115": 2.66, "Ga113–Ga118": 2.69}, "broken_bonds_angstrom": {"Ga149–O152": 3.19}, "atoms_with_a_hole": [{"atom": "Ga115", "which": "1.8 Å from the defect's centre", "place": "3.6 Å into the GaN from interface 1", "bonds_angstrom": {"N100": 1.966, "N103": 1.972, "N130": 2.004, "Ga86": 2.658}, "iao_charge": 0.58, "Ga 2p shift, eV": {"HSE06": -0.95, "r²SCAN": -0.93, "PBEsol": -0.87}, "parts_of_PBEsol's_shift_eV": {"initial_state": -0.43, "final_state": -0.44}, "change_eV": {"HSE06": -0.86, "r²SCAN": -0.84, "PBEsol": -0.79}, "parts_of_PBEsol's_change_eV": {"initial_state": -0.32, "final_state": -0.47}, "size_check_eV": 0.01}, {"atom": "N130", "which": "2.9 Å from the defect's centre", "place": "1.6 Å into the GaN from interface 1", "bonds_angstrom": {"Ga148": 1.959, "Ga145": 1.96, "Ga146": 1.968, "Ga115": 2.004}, "iao_charge": -0.86, "N 1s shift, eV": {"HSE06": -0.69, "r²SCAN": -0.69, "PBEsol": -0.67}, "parts_of_PBEsol's_shift_eV": {"initial_state": -0.61, "final_state": -0.06}, "change_eV": {"HSE06": -0.58, "r²SCAN": -0.58, "PBEsol": -0.55}, "parts_of_PBEsol's_change_eV": {"initial_state": -0.38, "final_state": -0.17}, "size_check_eV": 0.0}], "near_atoms_angstrom": {"Ga115": [1.27, -1.17, 0.31], "Ga118": [0.17, 1.65, 0.73], "Ga86": [0.19, -0.1, -1.86], "Ga113": [-1.72, -0.26, 0.82], "N130": [1.24, -1.21, 2.31], "N95": [-2.13, -2.11, -0.01], "N104": [2.09, 2.26, 0.0], "N68": [-1.65, -0.46, -2.59], "N100": [0.89, -3.05, -0.15], "N73": [0.47, 1.74, -2.64], "Ga146": [-0.04, -0.02, 3.22], "N98": [-3.13, 0.84, -0.02], "N102": [-0.9, 3.12, -0.03], "N103": [3.15, -0.77, -0.12], "N133": [0.43, 1.84, 2.74], "N70": [1.44, -1.33, -2.77], "N128": [-1.88, -0.5, 2.84]}, "PBEsol's initial-state changes of the near atoms' lines, with no hole, eV": {"Ga115 2p": -0.32, "Ga118 2p": -0.21, "Ga86 2p": -0.43, "Ga113 2p": -0.39, "N130 1s": -0.38, "N95 1s": -0.28, "N104 1s": -0.24, "N68 1s": -0.31, "N100 1s": -0.48, "N73 1s": -0.35, "Ga146 2p": -0.49, "N98 1s": -0.5, "N102 1s": -0.43, "N103 1s": -0.48, "N133 1s": -0.39, "N70 1s": -0.67, "N128 1s": -0.62}}], "agreement_of_the_functionals_on_the_changes": {"margin": 0.1, "all methods": {"on_each_atom's_sign": {"agree": 6, "disagree": 0}, "on_each_pair's_order": {"agree": 15, "disagree": 0}}, "r²SCAN against HSE06": {"on_each_atom's_sign": {"agree": 6, "disagree": 0}, "on_each_pair's_order": {"agree": 15, "disagree": 0}, "mean_difference": -0.0517, "mean_absolute_difference_as_percent_of_the_mean_size": 5.5, "mean_absolute_difference_in_changes_between_atoms_as_percent_of_their_mean_size": 5.2}, "PBEsol against HSE06": {"on_each_atom's_sign": {"agree": 5, "disagree": 0}, "on_each_pair's_order": {"agree": 10, "disagree": 0}, "mean_difference": -0.044, "mean_absolute_difference_as_percent_of_the_mean_size": 10.1, "mean_absolute_difference_in_changes_between_atoms_as_percent_of_their_mean_size": 10.4}}, "median minutes for one hole on 32 CPUs, with each functional starting from the last one's orbitals": {"PBEsol": 6.3, "r²SCAN": 6.8, "HSE06": 53.6}, "run_times": ["single points of the ground state in VASP, in PBEsol, then r²SCAN, then HSE06, 4 runs (265 to 266 atoms): 3,734 to 4,958 s each on 32 vCPUs (Intel Xeon).", "single points with a core hole in VASP, in PBEsol, then r²SCAN, then HSE06, 10 runs (265 to 266 atoms): 2,924 to 5,370 s each on 32 vCPUs (AMD EPYC, Intel Xeon).", "single points with a core hole in VASP, in PBEsol, then r²SCAN, 2 runs (265 atoms): 751 to 1,444 s each on 32 vCPUs (AMD EPYC).", "single points with a core hole and no empty bands in VASP, from PBEsol's ground state, in PBEsol, then r²SCAN (265 atoms): 1,481 s on 32 vCPUs (AMD EPYC)."]}